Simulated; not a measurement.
{"formula": "AgInAs2O7", "space_group": "C2/c", "property": "spin–orbit splittings at the band edges", "method": {"name": "r²SCAN with spin–orbit coupling", "program": "dft", "known_error": "In our tests on 11 semiconductors with no atom heavier than tellurium, r²SCAN's split-off energies were typically 5% under the measured ones (in Carrier and Wei, arXiv:cond-mat/0403409), while its gaps are usually too narrow, and its spin splittings have had only one test against measurement (Sakano et al., arXiv:1205.3005)."}, "notes": ["The bands, and so the gap, were made self-consistent with spin–orbit coupling, with no atom moved.", "The crystal has an inversion, which with time reversal keeps every level twofold, so no band's spins are split.", "Coordinates of k are in the reciprocal axes of the conventional cell.", "The remaining notes are on the crystal's structure and ground state.", "r²SCAN puts Cu's and Ag's filled d levels too high, so such a compound's gap is typically 0.8 to 1.5 eV too narrow, and can close."], "structure": {"cell": {"a": 10.34, "b": 8.767, "c": 14.024, "beta": 109.82}, "sites": [["Ag", "8f", 0.088, 0.1465, 0.1194], ["In", "8f", 0.1395, 0.2676, 0.6412], ["As", "8f", 0.1244, 0.4587, 0.4233], ["As", "8f", 0.1701, 0.0803, 0.8672], ["O", "8f", 0.022, 0.4637, 0.6489], ["O", "8f", 0.0233, 0.0991, 0.8924], ["O", "8f", 0.0958, 0.2999, 0.4809], ["O", "8f", 0.177, 0.0932, 0.3195], ["O", "8f", 0.1944, 0.4006, 0.0176], ["O", "8f", 0.197, 0.2288, 0.8015], ["O", "8f", 0.2416, 0.4309, 0.3675]], "relaxed_in": "r²SCAN", "starting_structure": "a guess, made by putting other elements into another crystal's structure, and relaxing or resizing it with learned potentials"}, "values": {"r²SCAN_gap_without_the_coupling_eV": 1.52, "r²SCAN_gap_with_the_coupling_eV": 1.46, "valence_top_at": "zone-boundary point k = (1, 0, 0)", "conduction_bottom_at": "Γ", "valence_spin_splitting_meV": 0, "valence_spin_splitting_coefficient_α_eV_Å": 0, "conduction_spin_splitting_meV": 0, "conduction_spin_splitting_coefficient_α_eV_Å": 0}, "ground_state": {"method": "r²SCAN", "program": "dft", "energy_above_hull_meV_per_atom": 0, "magnetic_order": "none"}, "notes_on_the_results": {"notes": ["Without the coupling, neither edge is a threefold level that lies clear of the other bands, so no split-off energy is given."]}, "run_times": {"this_property": ["r²SCAN+SOC single point with band energies (44 atoms, 24 k-points, with a search for the band edges over many further k-points): 2.9 min on 16 vCPUs (Intel Xeon)."]}}